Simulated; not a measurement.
{"subject": "Diffusion of one Cr adatom on Ge(100)-(2×1), with one H on each dimer atom", "series": ["Adatoms on Ge(100)-(2×1), with one H on each dimer atom, in which the adatom changes"], "substrate": "The cell has Ge₅₆H₂₄ and one adatom, in 11.31 × 11.31 Å at 90°, and is 26.2 Å high. The slab was cut from the bulk crystal, with 7 atomic layers and an H-capped back. The lowest 2 layers and their H are held. Its lattice constants are r²SCAN+rVV10's. The clean slab was relaxed in each semilocal method, also from one random shake, which found nothing lower by over 0.02 eV.", "method": {"r²SCAN+rVV10": "Plane-wave PAW in the DFT code, with a cutoff of 510 eV (the middle of a smooth one), 2 × 2 k-points shifted off Γ, Gaussian smearing of 0.01 eV extrapolated to zero, and a dipole correction. Spin is collinear, with a free moment. Each site and saddle is converged to 0.03 eV/Å on DFT's own forces, and each saddle's DFT curvature along its path is negative or nearly zero, unless a doubt says otherwise. Forces had an SCF tolerance of 1e-6 eV an atom, which is looser than the default. Each energy had the default, and the program's search for lower electronic states.", "rev-vdW-DF2": "Converged in the same way in the same cell, with a cutoff of 510 eV. Its points began at r²SCAN+rVV10's, and it had no search of its own for other sites or paths.", "PBEsol": "Converged in the same way in the same cell, with a cutoff of 510 eV. Its points began at r²SCAN+rVV10's, and it had no search of its own for other sites or paths.", "HSE06+D3(BJ)": "Single points on r²SCAN+rVV10's structures, at 510 eV, with the search for lower electronic states. D3 has its published weights, under which its coefficients can jump along a path, so the barriers are HSE06's without it. Only each route's highest saddle was repeated.", "search": "The learned potential PET-OMat-S v1.0.0, corrected to this case's 415 r²SCAN+rVV10 points, proposed the structures. From 16 unlike places it found 18 sites and traced 179 paths between sites. Exchange with the surface's atoms isn't covered. Every energy here is DFT's, but which sites a saddle joins, and the stability of each point in other directions, rest on that corrected potential. Two uncorrected potentials also relaxed starts on and between the surface's caps. DFT tried 4 proposals of theirs, which gave no site under the lowest until then. Routes that stop at a minimum beneath the surface weren't sought.", "left_out": "The energies have no zero-point or thermal part, and no spin–orbit coupling. The cell is neutral, and the surface has no defects but those named."}, "known_errors": ["Against 87 measured barriers on flat faces, mostly of metals, r²SCAN+rVV10's median error is 26% (0.08 eV), more often too high than too low, which misses our mark of 20%. Between cases that share an adatom or a substrate and differ by over 0.1 eV, it has the right order in 169 of 186 pairs, with a mean error of 47% of the mean difference. The measurements have errors too, and those of different laboratories sometimes differ severalfold. Only 9 of them aren't on metals (Ge(001), Si(001), TiO2(110), graphene), and there the median error is 31% (0.09 eV), or 26% in PBEsol.", "Against 26 measured adsorption energies of metal atoms, nearly all on metals, r²SCAN+rVV10's median error is 26% (0.53 eV; always guessing the measured median gives 15%), and it binds too strongly in 21. That misses our mark of 10%.", "A harder search from other starts, begun on another potential, was made for 19 random cases of this sort (4 slower ones, on the less symmetric faces above all, had not ended, and may do worse). It changed 1 of 18 barriers by over 0.03 eV (+0.12 eV), and 3 more had a value in only one of the searches. Rearranged structures are only met by chance, and it met one over 0.1 eV below the usual search's lowest in 4 of those cases. In one its lowest site was 0.1 eV (3%) lower.", "Thicker or wider slabs of this sort weren't tried with an adatom."], "meanings": "An adsorption energy is from the clean slab and the free atom, and is negative where the atom binds. A barrier for hopping is the highest saddle on the lowest route that was found from the adatom's lowest site to a copy of it, less that site's energy. A structure counts as rearranged, and not as a site, if an atom of the slab has left its place, or if the adatom lies over 2 Å below where it would touch the slab from above (by covalent radii). Hydrogen isn't counted in that height, and at a site the hydrogens may have turned, and one may have left its atom, by up to 4.2 Å.", "doubts": ["Some of these results are doubtful; see the notes after them."], "energies_eV": {"barrier for hopping, in any other direction": {"r²SCAN+rVV10": 0.659, "HSE06": 0.62}, "adsorption energy": {"r²SCAN+rVV10": -1.448, "rev-vdW-DF2": -1.673, "PBEsol": -1.844, "HSE06+D3(BJ)": -1.345}, "adsorption energy in the rearranged structure": {"r²SCAN+rVV10": -1.569}}, "not_found": ["PBEsol lacks a value where it didn't converge on such a point near the leading method's.", "The barrier for hopping in the easiest direction isn't given in r²SCAN+rVV10, rev-vdW-DF2 and HSE06, as r²SCAN+rVV10's lowest route runs below the site from which it starts, by 0.27 eV on the corrected potential (though DFT converged no well as deep), so the atom may be trapped on the way. That route's top lies 0.29, 0.33 and 0.31 eV above the site.", "rev-vdW-DF2 lacks a value where it didn't converge on such a point near the leading method's."], "agreement_between_methods": ["The adsorption energy spans 0.499 eV among these 4 methods, or 32% of their mean size.", "They agree on the sign of each energy that more than one of them gives."], "routes_in_r²SCAN+rVV10": {"barrier for hopping, in any other direction": "The route runs across the dimer rows. On the corrected potential the route has 6 moves, of 0.3, 2.1, 2.3, 0.3, 4.0 and 0.0 Å, and advances by (-5.7, 5.7) Å. A move of under 0.3 Å is the surface's own rearrangement, such as a dimer's flip."}, "sites_and_saddles_in_r²SCAN+rVV10": {"lowest site": {"nearest_neighbours_A": "1 H at 1.64, 1 H at 1.91, 1 Ge at 2.48, 1 Ge at 2.64, 1 Ge at 2.74", "height_over_the_clean_slab's_outermost_atom_A": -0.02, "most_displaced_atom_of_the_slab": "H, by 2.54 Å, with its neighbours 1 Cr at 1.64 Å", "adatom's_Bader_charge_e": 0.9, "adatom's_Hirshfeld_moment_muB": 3.85, "cell's_moment_muB": 4.0, "highest_filled_and_lowest_empty_level_at_the_sampled_k_points_from_the_vacuum_eV": {"r²SCAN+rVV10": [-5.28, -4.1], "HSE06+D3(BJ)": [-5.55, -3.88]}, "atoms_around_the_adatom_A": "Cr 0.00 0.00 0.00; H 0.14 -0.04 1.64; H -1.45 -1.24 -0.05; Ge 0.99 1.94 -1.18; Ge -1.94 -0.87 -1.56; Ge 0.01 0.16 -2.74; Ge -0.82 3.69 -1.39; Ge -3.71 0.90 -1.43"}, "saddle of the hop in the easiest direction, whose barrier isn't given": {"energy_over_the_lowest_site_eV": 0.293, "nearest_neighbours_A": "1 H at 1.65, 1 Ge at 2.49, 1 Ge at 2.70", "height_over_the_clean_slab's_outermost_atom_A": -0.63, "most_displaced_atom_of_the_slab": "H, by 2.67 Å, with its neighbours 1 Cr at 1.65 Å", "adatom's_Bader_charge_e": 0.87, "adatom's_Hirshfeld_moment_muB": 4.0, "cell's_moment_muB": 4.0, "highest_filled_and_lowest_empty_level_at_the_sampled_k_points_from_the_vacuum_eV": {"r²SCAN+rVV10": [-5.21, -4.18], "HSE06+D3(BJ)": [-5.44, -3.87]}, "adatom's_rough_share_of_the_motion_along_the_path": 0.89, "atoms_around_the_adatom_A": "Cr 0.00 0.00 0.00; H 0.38 -0.62 1.49; Ge -2.37 0.45 -0.63; Ge -0.60 1.47 -2.18; H 0.76 2.81 0.55; H 1.08 -3.04 0.65; Ge 0.41 3.30 -0.88; Ge 2.41 -1.50 -2.03; Ge 0.95 -0.01 -3.40; Ge 1.46 -3.40 -0.79; H 3.93 -0.16 0.65; Ge -3.36 -1.32 -2.05"}, "saddle of the hop in another direction": {"energy_over_the_lowest_site_eV": 0.659, "nearest_neighbours_A": "2 H at 2.01, 2 Ge at 2.68, 1 Ge at 3.06", "height_over_the_clean_slab's_outermost_atom_A": 0.26, "most_displaced_atom_of_the_slab": "H, by 0.17 Å", "adatom's_Bader_charge_e": 0.53, "adatom's_Hirshfeld_moment_muB": 4.81, "cell's_moment_muB": 6.0, "highest_filled_and_lowest_empty_level_at_the_sampled_k_points_from_the_vacuum_eV": {"r²SCAN+rVV10": [-3.61, -3.43], "HSE06+D3(BJ)": [-3.43, -3.16]}, "adatom's_rough_share_of_the_motion_along_the_path": 0.95, "atoms_around_the_adatom_A": "Cr 0.00 0.00 0.00; H -1.80 -0.89 -0.18; H 0.89 1.80 -0.18; Ge 1.33 1.58 -1.71; Ge -1.58 -1.33 -1.71; Ge -0.59 0.59 -2.94; Ge 0.23 -3.05 -1.67; Ge 3.05 -0.23 -1.67; H 0.57 -3.45 -0.22; H 3.45 -0.57 -0.22; Ge 2.09 -2.09 -2.93"}, "other site 1": {"energy_over_the_lowest_site_eV": 0.115, "nearest_neighbours_A": "2 Ge at 2.78, 2 Ge at 2.90, 4 Ge at 2.96", "height_over_the_clean_slab's_outermost_atom_A": -2.11, "most_displaced_atom_of_the_slab": "H, by 0.10 Å", "adatom's_Bader_charge_e": 0.58, "adatom's_Hirshfeld_moment_muB": 4.47, "cell's_moment_muB": 6.0, "atoms_around_the_adatom_A": "Cr 0.00 0.00 0.00; Ge 1.43 1.43 -1.90; Ge -1.43 -1.43 -1.90; Ge -1.99 1.99 0.73; Ge 1.99 -1.99 0.73; Ge -0.08 2.91 -0.55; Ge -2.91 0.08 -0.55; Ge 0.08 -2.91 -0.55; Ge 2.91 -0.08 -0.55; H -1.62 1.61 2.18; H 1.62 -1.62 2.18; Ge 0.00 0.00 -3.35"}, "other site 2": {"energy_over_the_lowest_site_eV": 0.185, "nearest_neighbours_A": "1 H at 1.63, 1 H at 2.01, 1 Ge at 2.57, 1 Ge at 2.85", "height_over_the_clean_slab's_outermost_atom_A": -0.65, "most_displaced_atom_of_the_slab": "H, by 2.51 Å, with its neighbours 1 Cr at 1.63 Å", "adatom's_Bader_charge_e": 0.9, "adatom's_Hirshfeld_moment_muB": 3.95, "cell's_moment_muB": 4.0, "highest_filled_and_lowest_empty_level_at_the_sampled_k_points_from_the_vacuum_eV": {"r²SCAN+rVV10": [-5.16, -3.9]}, "atoms_around_the_adatom_A": "Cr 0.00 0.00 0.00; H -0.61 -0.65 1.36; H 1.42 -1.32 0.53; Ge -1.74 1.81 -0.55; Ge 1.95 -1.88 -0.89; Ge -2.81 0.14 -2.06; Ge -0.06 2.87 -2.05; Ge 0.09 -2.91 -2.09; Ge 2.99 -0.02 -2.10; Ge -1.39 -1.40 -3.37; Ge 1.47 1.46 -3.38"}, "rearranged structure": {"energy_over_the_lowest_site_eV": -0.121, "nearest_neighbours_A": "1 H at 1.89, 1 H at 1.90, 2 Ge at 2.46, 1 Ge at 2.61", "height_over_the_clean_slab's_outermost_atom_A": -0.15, "most_displaced_atom_of_the_slab": "H, by 2.40 Å, with its neighbours 1 H at 0.79, 1 Cr at 1.90 Å", "adatom's_Bader_charge_e": 0.79, "adatom's_Hirshfeld_moment_muB": 3.96, "cell's_moment_muB": 4.0, "highest_filled_and_lowest_empty_level_at_the_sampled_k_points_from_the_vacuum_eV": {"r²SCAN+rVV10": [-4.33, -3.53]}, "atoms_around_the_adatom_A": "Cr 0.00 0.00 0.00; H 0.41 0.19 1.84; H -0.14 -0.37 1.86; Ge 0.96 1.96 -1.14; Ge -1.96 -0.97 -1.13; Ge -0.11 0.11 -2.61; Ge -0.86 3.70 -1.28; Ge -3.71 0.86 -1.28"}}, "clean_surface": {"band_edges_on_a_Γ_centred_2x2_mesh_from_the_vacuum_eV": {"r²SCAN+rVV10": [-4.9, -3.54], "HSE06+D3(BJ)": [-5.07, -3.34]}, "the_same_at_the_k_points_of_the_adatom's_runs,_which_can_miss_the_edges": {"r²SCAN+rVV10": [-4.93, -3.54], "HSE06+D3(BJ)": [-5.11, -3.32]}}, "free_atom": {"moment_muB": {"r²SCAN+rVV10": 6.0, "rev-vdW-DF2": 6.0, "PBEsol": 6.0, "HSE06+D3(BJ)": 6.0}}, "notes_on_the_results": {"doubts": ["The search in r²SCAN+rVV10 ended with a site or path that DFT hadn't converged and that might change a barrier.", "The search met a structure in which the atom has gone beneath the surface, or displaced or reacted with its atoms, and which is 0.12 eV lower in r²SCAN+rVV10. So any barriers are those of a metastable adatom, and the barrier to that structure, which wasn't calculated, may be lower.", "In r²SCAN+rVV10 a path between sites that is lower than the hop leads down into a rearranged structure, on the corrected potential. It wasn't counted as a hop, so the atom may well sink or react before it hops, and no rates are given.", "At the lowest site one Ge–H bond has gone from 1.54 to 3.55 Å, with that H 1.64 Å from the adatom. So the adsorption energy includes a partial or whole reaction with the surface, and a hop may break and remake such bonds.", "In r²SCAN+rVV10 and HSE06+D3(BJ) the spin differs between a site and its saddle. The barrier assumes that it changes freely, and a crossing of the two states elsewhere on the path could lie higher."]}, "run_times": ["r²SCAN+rVV10 relaxation of a clean slab (80 atoms): 104 s on 16 vCPUs (AMD EPYC).", "search for sites and paths on the learned potential PET-OMat-S v1.0.0 (81 atoms): 227 s on 8 vCPUs (Intel Xeon).", "r²SCAN+rVV10 single points that steer the search in the DFT code, 91 runs (81 atoms): 13 to 37 s each on one H100.", "search for sites and paths on the learned potential PET-OMat-S v1.0.0, corrected to the DFT points so far, 4 runs (81 atoms): 103 to 3,717 s each on 8 vCPUs (AMD EPYC, Intel Xeon).", "r²SCAN+rVV10 points that settle a minimum, and its search for lower states, in the DFT code, 10 runs (81 atoms): 34 to 78 s each on one H100.", "r²SCAN+rVV10 points that settle a saddle, and its search for lower states, in the DFT code, 36 runs (81 atoms): 34 to 216 s each on one H100.", "search for sites between the caps, on the learned potential PET-OMat-S v1.0.0 (81 atoms): 33 s on 16 vCPUs (Intel Xeon).", "search for sites between the caps, on the learned potential PET-MAD-S v1.6.0 (81 atoms): 90 s on 16 vCPUs (Intel Xeon).", "search for sites and paths on the learned potential PET-OMat-S v1.0.0, corrected to the DFT points so far, 13 runs (81 atoms): 1,106 to 11,969 s each on 16 vCPUs (AMD EPYC, Intel Xeon).", "r²SCAN+rVV10 single point of a clean slab, with the search for lower states, in the DFT code (80 atoms): 138 s on 16 vCPUs (AMD EPYC).", "r²SCAN+rVV10 states of a free atom in the DFT code (1 atoms): 31 s on 8 vCPUs (AMD EPYC).", "r²SCAN+rVV10 single point of a clean slab, for its band edges, in the DFT code (80 atoms): 9 s on one H200.", "r²SCAN+rVV10 single points for the adatom's vibrations in the DFT code, 3 runs (81 atoms): 29 to 36 s each on one H100.", "rev-vdW-DF2 relaxation of a clean slab, 2 runs (80 atoms): 44 to 374 s each on 16 vCPUs (AMD EPYC 9755, Intel Xeon 6975P-C).", "rev-vdW-DF2 single point of a clean slab, with the search for lower states, in the DFT code (80 atoms): 160 s on 16 vCPUs (AMD EPYC).", "rev-vdW-DF2 states of a free atom in the DFT code (1 atoms): 26 s on 8 vCPUs (AMD EPYC).", "rev-vdW-DF2 points that settle a saddle, and its search for lower states, in the DFT code, 3 runs (81 atoms): 41 to 80 s each on one H100.", "rev-vdW-DF2 points that settle a minimum, and its search for lower states, in the DFT code, 3 runs (81 atoms): 29 to 46 s each on one H100.", "PBEsol relaxation of a clean slab, 2 runs (80 atoms): 28 to 129 s each on 16 vCPUs (Intel Xeon).", "PBEsol single point of a clean slab, with the search for lower states, in the DFT code (80 atoms): 98 s on 16 vCPUs (Intel Xeon).", "PBEsol states of a free atom in the DFT code (1 atoms): 13 s on 8 vCPUs (AMD EPYC).", "PBEsol points that settle a saddle, and its search for lower states, in the DFT code, 3 runs (81 atoms): 32 to 40 s each on one H100.", "PBEsol points that settle a minimum, and its search for lower states, in the DFT code, 3 runs (81 atoms): 32 to 64 s each on one H100.", "HSE06+D3(BJ) single point of a clean slab, with the search for lower states, in the DFT code (80 atoms): 1,901 s on 32 vCPUs (AMD EPYC 9755).", "HSE06+D3(BJ) states of a free atom in the DFT code (1 atoms): 27 s on 8 vCPUs (AMD EPYC).", "HSE06+D3(BJ) single point of a clean slab, for its band edges, in the DFT code (80 atoms): 112 s on 32 vCPUs (AMD EPYC 9755).", "HSE06+D3(BJ) single points, with the search for lower states, in the DFT code (81 atoms): 134 s on one H100."]}